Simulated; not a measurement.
{"formula": "LaCo2GaC", "space_group": "Cmcm", "property": "Bader charges", "method": {"name": "r²SCAN, with Bader's analysis of the density", "program": "our DFT code", "known_error": "In our tests on over 100 crystals, our DFT code's and VASP's mean charges of an element differed by 0.01 e in the median, and by about 0.3 e at most, in perchlorates, where our DFT code's match a calculation with all the electrons."}, "notes": ["A Bader charge is not an oxidation state: in a salt it's usually smaller, and in an alloy it also counts how the atoms share the space.", "Our own script averages the atoms' charges, and gives any maximum of the density on a bond between two like atoms of a non-metal or metalloid to those atoms.", "Electrons between the atoms, as in an electride, count as an atom's unless the density has a maximum there.", "The remaining notes are on the crystal's structure and ground state.", "r²SCAN puts the magnetic metals Cr, Fe and Co too low in energy beside many of their compounds, so one that has been made can seem unstable, most of all where that element is among its competing phases.", "r²SCAN can give a metal moments that are too large, or that the real one lacks, and can choose the wrong order."], "structure": {"cell": {"a": 4.116, "b": 10.789, "c": 6.831}, "sites": [["La", "4c", 0, 0.4408, 0.25], ["Co", "8f", 0, 0.1576, 0.0692], ["Ga", "4c", 0, 0.7257, 0.25], ["C", "4a", 0, 0, 0]], "relaxed_in": "r²SCAN", "starting_structure": "a calculated one from the Alexandria database"}, "values": {"mean_charges_e": {"La": 1.62, "Co": -0.11, "Ga": -0.22, "C": -1.18}, "mean_basin_volumes_Å3": {"La": 19.4, "Co": 13.8, "Ga": 16.3, "C": 12.4}}, "ground_state": {"method": "r²SCAN", "program": "our DFT code", "energy_above_hull_meV_per_atom": 136, "magnetic_order": "antiferromagnetic"}, "run_times": {"this_property": ["Our DFT code, r²SCAN single point with Bader charges (20 atoms, 336 k-points, spin-polarised): 43 s on 16 vCPUs (AMD EPYC)."]}}